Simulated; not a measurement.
{"title": "A matched pair for the selective deposition of Y₂O₃: Y(MeCp)₃, with aniline as the inhibitor, on TiN(100) and on SiO₂", "precursor": "Y(MeCp)₃ [tris(methylcyclopentadienyl)yttrium]", "inhibitor": "aniline", "co-reactant": "H₂O [water]", "series": ["Selective deposition: each precursor, after aniline, on two surfaces. The first is bare TiN(100), and the second is amorphous SiO₂ with 4.1 OH per nm²"], "method": "Plane-wave PAW DFT, on periodic slabs. Learned potentials quenched any glass and proposed the poses and paths, and r²SCAN+rVV10 refined the lowest, so it gives the structures, bond lengths and charges. The other functionals' energies are single points on those structures, with hybrids only where the slab has a gap. A lower pose or path may exist, and only a few sorts of first reaction were searched. On a layer those were up to three sorts at what is left of the surface, and one attack on the inhibitor.", "known_errors": "Such calculations failed our test of whether they predict a measured selectivity. A kinetic rule, which we fixed beforehand, turned their energies into a call of growth on one surface, on the other, or with no selectivity. It was right for 22 of 50 published cases (44%), where always saying “no selectivity” is right for 25. Of the 25 selective cases it got 6 and had 3 backwards, and it called 9 of the other 25 selective. Where all the functionals agreed it was right for 19 of 38. On 24 further cases it got 11, as does that same guess. This tests the slabs, the energies and that rule together, and says nothing of any one energy's accuracy. The simpler comparisons of rates that are given here weren't tested themselves, and neither they nor the methods' agreement should be read as a forecast of whether or where a film grows. Each surface is one small, ideal patch, which is taken to stay as it is. A rate is that of the most reactive site that was found, however scarce, so a face with few such sites can seem as reactive as one with many. Steps, grain boundaries, dirt, later reactions, the precursor's decomposition in the gas and the growth of nuclei are left out, so a ratio of first steps' rates isn't a film's selectivity. This method's transition states missed our check against measurements: r²SCAN+rVV10 put 18 of 19, mostly of small molecules on silicon and metals, lower against the gas than experiments do, and was off by 0.38 eV on average (76% of their mean size, or 3.7 decades in a rate at 250 °C), and rev-vdW-DF2 by 0.30 eV (59%). A second check judged r²SCAN+rVV10's mean errors by pass marks that we fixed beforehand. Its measurements are mostly of small molecules, and its desorptions mostly of weakly bound ones, near 200 K. The 55 free-energy barriers to desorption from metals were 22% off, mostly too high, which passes, but is no better than guessing one value for all (rev-vdW-DF2 was 30% off, mostly too low, and misses). Without Au and Ag r²SCAN+rVV10's error is 32%, which would miss. The 31 on bare oxides and graphite were 18% off, which passes (rev-vdW-DF2 was 29% off, and misses). The 20 prefactors of desorption were 1.5 decades off, mostly too high, which only just passes, but is no better than guessing one value for all. The 16 free-energy barriers to a first reaction on metals were 26% off, mostly too low, which misses (rev-vdW-DF2 was 26% off, mostly too low, and misses). The 14 free-energy barriers to a layer's decomposition on metals were 51% off, mostly too high, which misses, and is no better than guessing one value for all (rev-vdW-DF2 was 50% off, and misses). The worst was four times too high, in a perfect layer that left its fragments no free site, and 3 more layers gave no value. The 10 chances that a precursor reacts at a collision were 4.2 decades off, too high in 8, which misses, and is no better than guessing one value for all (rev-vdW-DF2 was 4.0 decades off, too high in 8, and misses). About half of those references are our estimates from the dose that saturates a face, whereas the calculation is for its best site. The 12 chances that H₂ or CH₄ reacts at a collision with a metal were 1.6 decades off, too high in 12, which passes (rev-vdW-DF2 was 1.0 decades off, too high in 10, and passes). The 43 full layers' densities were 27% off, which misses. On metals the outcome was right for 42 of 43 molecules that react on heating, and 18 of 27 that leave whole, which misses. Another 5 of its slowest cases hadn't ended. No rate was checked for a precursor of Mo, Ru or Hf, on a native oxide, or for any precursor on a layer. The SiO₂ slab isn't in its lowest form. The values here count from the slab as it was prepared, unless they say otherwise.", "definitions": "Energies are electronic ones, in eV, with no zero-point term. A binding energy, a top and a reaction energy count from the surface and the molecule apart, and are negative where they lie lower. A reaction's top is its highest saddle, or what stands in for one, and its products may lie higher still. Its barrier is that top above the whole molecule's bound state, as it's given. No barrier was searched between that state and the gas or a path's start, so the desorption barrier is taken as the binding's size. A reaction's values are those of the site where its path was followed, and its product may lie lower at another. A table of the fastest reaction's rates takes each method's own fastest at each temperature. But on a layer each reaction's way in from the gas was followed too, and gives the top where it's the harder step. A layer's loss counts from the intact layer, with any co-reactant apart. It's that of one of the better-held molecules, so a weaker one may go sooner, and the last ones later. A method that has no value for it is given r²SCAN+rVV10's in the fates. Those and the uptakes are a freshly dosed layer's, before any co-reactant. A star marks what is bound to the surface, and ·H a molecule or ligand that has taken up a hydrogen.", "rates": {"about": "Rates are by transition-state theory, from each named method's energies on r²SCAN+rVV10's structures, with a value for each temperature. The spread is the range of the methods' logarithms. rev-vdW-DF2 and optB88-vdW are close kin, so their agreement shows little. Gases are ideal, with their translation, rigid rotation, symmetry number and spin. Calculated vibrations are r²SCAN+rVV10's harmonic ones, of the whole molecule and of the surface's light atoms that it engages. A small imaginary one counts as real, and any under 50 cm⁻¹ is raised to that. Estimated vibrations come from a rule of ours, which turns a gas's rigid motions into soft vibrations and is fitted to calculated ones, so their prefactors are only typical ones. On 919 calculated states, most of them outside that fit, it misses the free energy's thermal part by 12% on average (about 13-fold in a rate at 280 °C), and by far more with bulky ligands, so it's shifted to match a like calculated state where there is one. For a bulky precursor that is bonded or reacting on an insulator's layer, that shift instead comes from fits of ours to how tightly its structure is held, made on about 4,000 calculated states. With each face left out in turn, they miss those states' thermal part by 5% on average (about threefold in a rate at 250 °C). They're less sure in the most crowded states, and at a top that is no saddle. On a conductor's layer the same fits are used, and are less sure, since they were made on insulators. They're corrected there by half of their mean miss on the clean face, for that precursor or else for others. Every site is taken to cover 0.2 nm², to match the calculated one, to ignore its neighbours and to trap each molecule that strikes it while it's empty. Desorption follows from that by detailed balance. “At once” marks a constant over kT/h, about 10¹³ s⁻¹, where this theory fails and no spread is given. A reaction's rate is how fast an unreacted site is converted for good, if that were its only reaction. A product can fall back until its by-product leaves, or until a further step uses it up, which is assumed to take a second. Only the time that a site spends unreacted is counted, so a rate can exceed that step's. A layer's group that leaves as a molecule counts as lost only once it's in the gas. An H atom that splits off an arriving molecule on a metal is assumed not to return. The rate includes the wait for a molecule, so it can't exceed the collisions, and methods that all reach that limit may still differ on the barrier. Tunnelling, other conformers and a weakly bound molecule's free gliding are left out, so the spread isn't the whole error. These are single steps on an ideal face, and not rates of growth.", "celsius": [150, 250, 350], "pressures_Pa": {"precursor": 10, "inhibitor": 100, "co-reactant": 100}}, "surfaces": {"TiN(100)": {"is": "bare TiN(100)", "work_function_eV": {"r²SCAN+rVV10": 2.79}}, "SiO₂": {"is": "amorphous SiO₂ with 4.1 OH per nm²", "note": "This is one patch of 1.5 nm² of one glass, whose sites differ from each other and from other patches'. It has strained small rings, and hollows about 5 Å deep.", "slab's_band_edges_from_the_vacuum_eV": {"r²SCAN+rVV10": {"highest_filled": -8.15, "lowest_empty": -1.93}, "HSE06-D3(BJ)": {"highest_filled": -9.09, "lowest_empty": -1.75}}}}, "precursor_on_the_clean_surfaces": {"TiN(100)": {"cell": "1.16 nm², 104 atoms before the gas, 3×3 k-points and 510 eV", "whole_molecule": {"held_by": "no bond or hydrogen bond, going by distances", "shortest_distances_Å": {"its C to the face's Ti": 2.69}, "its_most_stretched_bond": "Y–C, by 3%", "bader_charge_of_the_bound_molecule_e": -0.08, "binding_energy_eV": {"r²SCAN+rVV10": -1.13, "rev-vdW-DF2": -0.92, "optB88-vdW": -1.16, "spread": "0.24 eV (21%)"}, "vibrations": "calculated", "desorption": {"log10_prefactor_per_second_at_250_C": 18.0, "log10_rate_constant_per_second": {"r²SCAN+rVV10": [5.5, 7.9, 9.5], "rev-vdW-DF2": [8.0, 10.0, 11.2], "optB88-vdW": [7.6, 9.2]}}}, "fastest_reaction_by_r²SCAN+rVV10_at_250_C": {"equation": "Y(MeCp)₃ → C₁₈H₂₀Y* + H*, by C–H scission, on the face's metal atoms", "doubts": ["Some of these results are doubtful; see the notes after them."], "sort": "scission of one of its C–H bonds on the face's metal atoms", "lengths_at_its_top_Å": {"C–H, parting": 1.46}, "bader_charge_of_the_gas's_atoms_at_its_end_e": -1.18, "reaction_energy_eV": {"r²SCAN+rVV10": -1.3, "rev-vdW-DF2": -0.81, "optB88-vdW": -1.23, "spread": "0.49 eV (38%)"}, "vibrations": "calculated", "log10_prefactor_per_second_at_250_C": 13.1, "notes_on_the_results": {"doubts": ["By r²SCAN+rVV10 at 250 °C its H could return within a second, so its rate holds only if that H is carried off."]}}, "other_reactions": [{"equation": "Y(MeCp)₃ → Y(MeCp)₂* + MeCp*", "doubts": ["Some of these results are doubtful; see the notes after them."], "r²SCAN+rVV10": {"reaction_energy_eV": -1.44}, "notes_on_the_results": {"doubts": ["At 250 °C its product mostly falls back.", "One of its bonds parts where no saddle was located, so its saddle is that of another stage.", "On its path the molecule comes near its periodic image, so the values include that contact."]}}, {"equation": "Y(MeCp)₃ → C₁₈H₂₀Y* + H*, by C–H scission, with the H going to the face's N", "r²SCAN+rVV10": {"reaction_energy_eV": -0.34}, "notes_on_the_results": {"doubts": ["At 250 °C its product mostly falls back."]}}]}, "SiO₂": {"cell": "1.45 nm², 101 atoms before the gas, 1×1 k-points and 540 eV", "whole_molecule": {"held_by": "1 bond between its Y and the face's O", "shortest_distances_Å": {"its Y to the face's O": 2.7}, "its_most_stretched_bond": "Y–C, by 6%", "bader_charge_of_the_bound_molecule_e": 0.05, "binding_energy_eV": {"r²SCAN+rVV10": -1.41, "rev-vdW-DF2": -1.25, "optB88-vdW": -1.73, "HSE06-D3(BJ)": -1.43, "ωB97M-V": -1.54, "spread": "0.48 eV (34%)"}, "vibrations": "calculated", "desorption": {"log10_prefactor_per_second_at_250_C": 19.5, "log10_rate_constant_per_second": {"r²SCAN+rVV10": [4.1, 7.1, 9.1], "rev-vdW-DF2": [6.0, 8.6, 10.3], "optB88-vdW": [0.2, 6.4], "HSE06-D3(BJ)": [6.9, 8.9], "ωB97M-V": [2.6, 5.8, 8.0]}}}, "fastest_reaction_by_r²SCAN+rVV10_at_250_C": {"equation": "O–H* + Y(MeCp)₃ → O–Y(MeCp)₂* + MeCpH", "sort": "exchange of its MeCp with the face's O–H", "lengths_at_its_top_Å": {"O–H, parting": 1.23, "H–C, forming": 1.4, "Y–O, forming": 2.34}, "reaction_energy_with_the_by_product_in_the_gas_eV": {"r²SCAN+rVV10": -0.75, "rev-vdW-DF2": -0.77, "optB88-vdW": -1.02, "HSE06-D3(BJ)": -0.91, "ωB97M-V": -0.79, "spread": "0.27 eV (36%)"}, "the_same_with_the_product_settled_to_a_lower_form_which_the_rates_do_not_use_eV": {"r²SCAN+rVV10": -1.3, "rev-vdW-DF2": -1.3, "optB88-vdW": -1.59, "HSE06-D3(BJ)": -1.4, "ωB97M-V": -1.37, "spread": "0.29 eV (22%)"}, "desorption_barrier_of_the_by_product_eV": {"r²SCAN+rVV10": 0.94, "rev-vdW-DF2": 0.83, "optB88-vdW": 1.04, "HSE06-D3(BJ)": 0.88, "ωB97M-V": 0.96, "spread": "0.21 eV (22%)"}, "vibrations": "calculated", "log10_prefactor_per_second_at_250_C": 12.8}}}, "inhibitor_on_the_clean_surfaces": {"TiN(100)": {"cell": "1.16 nm², 104 atoms before the gas, 3×3 k-points and 510 eV", "whole_molecule": {"held_by": "1 bond between its N and the face's Ti", "shortest_distances_Å": {"its N to the face's Ti": 2.37}, "bader_charge_of_the_bound_molecule_e": -0.05, "binding_energy_eV": {"r²SCAN+rVV10": -1.35, "rev-vdW-DF2": -1.16, "optB88-vdW": -1.31, "spread": "0.19 eV (14%)"}, "vibrations": "calculated", "desorption": {"log10_prefactor_per_second_at_250_C": 17.6, "log10_rate_constant_per_second": {"r²SCAN+rVV10": [2.8, 5.7, 7.6], "rev-vdW-DF2": [5.0, 7.5, 9.1], "optB88-vdW": [3.2, 6.0, 7.9], "spread": [2.2, 1.8, 1.5]}}}, "fastest_reaction_by_r²SCAN+rVV10_at_250_C": {"equation": "aniline → NHPh* + H*, by N–H scission, with the H going to the face's N", "doubts": ["Some of these results are doubtful; see the notes after them."], "sort": "scission of its N–H bond at the face's N", "lengths_at_its_top_Å": {"N–H, parting": 1.37, "H–N, forming": 1.25}, "bader_charge_of_the_gas's_atoms_at_its_end_e": -0.31, "reaction_energy_eV": {"r²SCAN+rVV10": -0.71, "rev-vdW-DF2": -0.42, "optB88-vdW": -0.57, "spread": "0.29 eV (41%)"}, "vibrations": "calculated and estimated", "log10_prefactor_per_second_at_250_C": 12.7, "notes_on_the_results": {"doubts": ["By r²SCAN+rVV10 at 250 °C its H could return within a second, so its rate holds only if that H is carried off."]}}, "other_reactions": [{"equation": "aniline → C₆H₆N* + H*, by C–H scission, on the face's metal atoms", "doubts": ["Some of these results are doubtful; see the notes after them."], "r²SCAN+rVV10": {"reaction_energy_eV": -0.55}, "notes_on_the_results": {"doubts": ["Its reaction energy is that of a lower form of the product, to which no way was calculated."]}}, {"equation": "aniline → C₆H₆N* + H*, by C–H scission, with the H going to the face's N", "r²SCAN+rVV10": {"reaction_energy_eV": -0.03}, "notes_on_the_results": {"doubts": ["At 250 °C its product mostly falls back."]}}]}, "SiO₂": {"cell": "1.45 nm², 101 atoms before the gas, 1×1 k-points and 540 eV", "whole_molecule": {"held_by": "1 hydrogen bond between its N and the face's H", "shortest_distances_Å": {"its N to the face's H": 1.73}, "bader_charge_of_the_bound_molecule_e": 0.11, "binding_energy_eV": {"r²SCAN+rVV10": -1.13, "rev-vdW-DF2": -1.03, "optB88-vdW": -1.3, "HSE06-D3(BJ)": -1.16, "ωB97M-V": -1.17, "spread": "0.27 eV (24%)"}, "vibrations": "calculated", "desorption": {"log10_prefactor_per_second_at_250_C": 17.4, "log10_rate_constant_per_second": {"r²SCAN+rVV10": [7.5, 9.0], "rev-vdW-DF2": [6.3, 8.5, 9.9], "optB88-vdW": [5.8, 7.7], "HSE06-D3(BJ)": [7.2, 8.8], "ωB97M-V": [7.1, 8.7]}}}, "fastest_reaction_by_r²SCAN+rVV10_at_250_C": {"equation": "OH* + aniline → NHPh* + H₂O", "doubts": ["Some of these results are doubtful; see the notes after them."], "sort": "condensation of its N–H with the face's O–H group", "lengths_at_its_top_Å": {"N–H, parting": 1.34, "O–H, parting": 1.34, "Si–N, forming": 1.85, "H–O, forming": 1.18}, "desorption_barrier_of_the_by_product_eV": {"r²SCAN+rVV10": 0.5, "rev-vdW-DF2": 0.38, "optB88-vdW": 0.46, "HSE06-D3(BJ)": 0.39, "ωB97M-V": 0.47, "spread": "0.12 eV (24%)"}, "vibrations": "calculated", "log10_prefactor_per_second_at_250_C": 11.8, "notes_on_the_results": {"doubts": ["An approximate top stands in for its transition state, so its rate is rough.", "Its top is a saddle that a separate search of ours found, and wasn't converged again here."]}}, "other_reactions": [{"equation": "aniline → NHPh* + H*, by N–H scission, opening one of the face's Si–O bonds", "r²SCAN+rVV10": {"reaction_energy_eV": -0.46}, "notes_on_the_results": {"doubts": ["At 250 °C its product mostly falls back."]}}]}}, "inhibitor_layers": {"TiN(100)": {"form": "a layer of C₆H₆N from aniline, held by N–Ti bonds (aniline → C₆H₆N* + ½ H₂)", "doubts": ["Some of these results are doubtful; see the notes after them."], "molecules_in_the_cell": 8, "height_Å": 6.5, "bonds_to_the_face": {"N–Ti": {"for_each_molecule": 1.0, "mean_Å": 1.97}}, "share_of_the_face_hidden_from_above": 0.92, "widest_opening_from_above_Å": 0.9, "widest_opening_with_one_missing_Å": 2.0, "energy_of_adding_the_first_eV": {"r²SCAN+rVV10": -1.27, "rev-vdW-DF2": -0.99, "optB88-vdW": -1.19, "spread": "0.28 eV (22%)"}, "loss_by_H₂O": {"equation": "C₆H₆N* + H₂O → aniline + OH*", "note": "In r²SCAN+rVV10 its top is crossed far faster than this, and the rate is set by the escape of what leaves.", "reaction_energy_with_the_by_product_adsorbed_eV": {"r²SCAN+rVV10": -1.43, "rev-vdW-DF2": -1.23, "optB88-vdW": -1.3, "spread": "0.20 eV (14%)"}, "reaction_energy_with_the_by_product_in_the_gas_eV": {"r²SCAN+rVV10": 0.3, "rev-vdW-DF2": 0.34, "optB88-vdW": 0.52, "spread": "0.22 eV (73%)"}, "the_same_with_the_product_settled_to_a_lower_form_which_the_rates_do_not_use_eV": {"r²SCAN+rVV10": 0.02, "rev-vdW-DF2": 0.1, "optB88-vdW": 0.26, "spread": "0.24 eV"}, "vibrations": "calculated"}, "notes_on_the_results": {"doubts": ["The program warned of the cell with 4 molecules (density in vacuum).", "The program warned of the cell with 5 molecules (density in vacuum).", "The program warned of the cell with 6 molecules (density in vacuum).", "The program warned of the cell with 7 molecules (density in vacuum).", "The program warned of the cell with 8 molecules (density in vacuum).", "The program warned of the cell with 9 molecules (density in vacuum).", "The program warned of the layer with a hole (density in vacuum)."]}}, "SiO₂": {"form": "a layer of C₆H₆N from aniline, held by N–Si bonds, in place of some of the face's OH (aniline + OH* → C₆H₆N* + H₂O)", "molecules_in_the_cell": 5, "molecules_per_nm2": 3.4, "bonds_to_the_face": {"N–Si": {"mean_Å": 1.7}}, "hydrogen_bonds": {"the face's O–H to its N": {"for_each_molecule": 0.2, "mean_Å": 1.78}, "its N–H to the face's O": {"for_each_molecule": 0.2, "mean_Å": 2.17}}, "share_of_the_face_hidden_from_above": 0.81, "widest_opening_from_above_Å": 3.2, "widest_opening_with_one_missing_Å": 4.3, "energy_of_adding_the_first_eV": {"r²SCAN+rVV10": 0.11, "rev-vdW-DF2": 0.12, "optB88-vdW": -0.07, "HSE06-D3(BJ)": -0.05, "ωB97M-V": 0.0, "spread": "0.19 eV (173%)"}, "notes_on_the_results": {"doubts": ["By r²SCAN+rVV10 this form wouldn't be taken up in 100 s at 100 Pa and then stay for a second, between 100 and 300 °C, so the layer may not form.", "At 200 °C, with the inhibitor at 100 Pa and what it gives off at 0.1 Pa, this layer's free energy is about 0.4 eV a cell above that of a layer of 1 molecule, by r²SCAN+rVV10 and a lone molecule's thermal terms. So it would fill only with more of the inhibitor, or less of that gas."]}}}, "precursor_on_a_full_layer": {"TiN(100)": {"cell": "1.78 nm², with 264 atoms in the slab and its layer, 2×2 k-points and a cutoff of 510 eV", "not_searched": ["The clean face's reaction Y(MeCp)₃ → C₁₈H₂₀Y* + H*, by C–H scission, with the H going to the face's N wasn't searched here."], "whole_molecule": {"held_by": "no bond or hydrogen bond, going by distances", "shortest_distances_Å": {"its C to an inhibitor's H": 2.52}, "height_of_its_Y_above_the_undisturbed_layer's_highest_heavy_atom_Å": 4.6, "bader_charge_of_the_bound_molecule_e": -0.01, "binding_energy_eV": {"r²SCAN+rVV10": -0.55, "rev-vdW-DF2": -0.47, "optB88-vdW": -0.76, "spread": "0.29 eV (53%)"}, "vibrations": "estimated", "desorption": {"log10_rate_constant_per_second": {"r²SCAN+rVV10": [12.9, "at once", "at once"], "rev-vdW-DF2": ["at once", "at once", "at once"], "optB88-vdW": [10.5, 12.0, 13.0]}}}}, "SiO₂": "It wasn't calculated, since this layer isn't shown to stay at any of these temperatures, by any of the methods."}, "precursor_on_a_layer_with_one_molecule_missing": {"TiN(100)": {"cell": "1.78 nm², with 251 atoms in the slab and its layer, 2×2 k-points and a cutoff of 510 eV", "not_searched": ["The clean face's reaction Y(MeCp)₃ → C₁₈H₂₀Y* + H*, by C–H scission, with the H going to the face's N wasn't searched here."], "whole_molecule": {"held_by": "no bond or hydrogen bond, going by distances", "shortest_distances_Å": {"its H to an inhibitor's H": 2.16}, "height_of_its_Y_above_the_undisturbed_layer's_highest_heavy_atom_Å": 2.6, "bader_charge_of_the_bound_molecule_e": -0.01, "binding_energy_eV": {"r²SCAN+rVV10": -0.81, "rev-vdW-DF2": -0.66, "optB88-vdW": -1.03, "spread": "0.37 eV (46%)"}, "vibrations": "estimated", "desorption": {"log10_prefactor_per_second_at_250_C": 18.2, "log10_rate_constant_per_second": {"r²SCAN+rVV10": [9.9, 11.5, 12.6], "rev-vdW-DF2": [11.7, 12.9, "at once"], "optB88-vdW": [7.3, 9.4, 10.8], "spread": [null]}}}, "fastest_reaction_by_r²SCAN+rVV10_at_250_C": {"equation": "Y(MeCp)₃ → C₁₈H₂₀Y* + H*, by C–H scission, with the H going to an inhibitor's N", "doubts": ["Some of these results are doubtful; see the notes after them."], "sort": "scission of one of its C–H bonds at an inhibitor's N", "reaction_energy_eV": {"r²SCAN+rVV10": 0.78, "rev-vdW-DF2": 1.1, "optB88-vdW": 0.7, "spread": "0.40 eV (51%)"}, "vibrations": "estimated", "notes_on_the_results": {"doubts": ["Its energy rises all the way to its products, with no transition state. By r²SCAN+rVV10 at 250 °C its product mostly falls back, so its rate rests on the assumed further step, and would be higher if that is quicker."]}}}, "SiO₂": "It wasn't calculated, since this layer isn't shown to stay at any of these temperatures, by any of the methods."}, "comparison": {"about": "These are calculated steps on ideal slabs, and no forecast of whether or where a film grows, even where the methods agree. A rule that we built on such steps called 22 of 50 published cases of selective deposition rightly (44%), where always saying “no selectivity” gets 25. What follows comes from the same states as the rates above. The precursor's uptake is how often an empty site gains it for at least a second. Where the bound molecule stays that long, every collision is assumed to count, less any that a calculated saddle before that state turns back. Otherwise it's the collisions times the chance of its likeliest reaction that leaves its central atom there. It has a range where a product can fall back or carry that atom off, or where the whole molecule, if it ignored its neighbours, would fill most sites but leaves within a second, as the further step that uses that state up takes a second or no time. Where r²SCAN+rVV10 has a by-product leave within that second, its calculated exit is the further step, and gives no range. By our own criterion the inhibitor stays where a lone molecule takes the layer's form within 100 s at 100 Pa, and then can't return to the gas within a second. A form that loses an H to a metal, or an acidic one to a bare metallic nitride's N or a metal's adsorbed O (whose hop to the metal is assumed), stays instead unless it's over 0.2 eV uphill in free energy, with that H adsorbed or gone as H₂ at 0.1 Pa, and always where we lack the H's energy. The layer is then taken to be complete, unless heat removes one of its molecules, or takes one over the top of a scission on a metal (other than a β hydrogen's), within a second, which may only thin it, and the precursor then has no rate. Nor has it where a form that wouldn't last crosses such a top, or loses one of two fragments other than H, sooner than it returns to the gas. Otherwise, where no form stays the surface is taken to be clean, though a few molecules may still break there, and where only another form does, whose layer wasn't calculated, the precursor has no rate. A layer is full by our own cut-off on what a further molecule gains, and a missing molecule's site is as it was before the inhibitor came. Further bonds, cross-links and reactions of a molecule's leftover ligands are left out, and only a few sorts of loss were searched. A form that has given off a by-product is assumed not to return, though on a hydroxylated oxide it might, by taking a neighbouring OH's proton.", "the_inhibitor's_fate": {"TiN(100)": {"note": "These leave out its decomposition, which has no calculated rate.", "r²SCAN+rVV10": ["stays unless it decomposes", "stays unless it decomposes", "stays unless it decomposes"], "rev-vdW-DF2": ["stays unless it decomposes", "stays unless it decomposes", "stays unless it decomposes"], "optB88-vdW": ["stays unless it decomposes", "stays unless it decomposes", "stays unless it decomposes"]}, "SiO₂": {"r²SCAN+rVV10": ["reacts too slowly to stay", "reacts too slowly to stay", "reacts too slowly to stay"], "rev-vdW-DF2": ["reacts too slowly to stay", "reacts too slowly to stay", "reacts too slowly to stay"], "optB88-vdW": ["reacts too slowly to stay", "reacts too slowly to stay", "reacts too slowly to stay"], "HSE06-D3(BJ)": ["reacts too slowly to stay", "reacts too slowly to stay", "reacts too slowly to stay"], "ωB97M-V": ["reacts too slowly to stay", "reacts too slowly to stay", "reacts too slowly to stay"]}}, "log10_of_the_precursor's_uptake_on_TiN(100)_over_that_on_SiO₂": {"without the inhibitor": {"r²SCAN+rVV10": ["-2.7 to -0.1", "-3.5 to -0.9", "-3.5 to -1.6"], "rev-vdW-DF2": ["-6.9 to -2.6", "-6.5 to -3.2", "-5.6 to -3.1"], "optB88-vdW": ["-3.2 to 0.0", "-3.5 to -0.4", "-3.7 to -1.1"], "spread": [4.2, 3.0, 2.1]}}, "at_250_C": {"without the inhibitor": "By r²SCAN+rVV10, on TiN(100) the precursor is taken up by reacting (Y(MeCp)₃ → C₁₈H₂₀Y* + H*, by C–H scission, on the face's metal atoms), at about 10^1 s⁻¹, or at about 10^3 s⁻¹ if the product of another path (Y(MeCp)₃ → Y(MeCp)₂* + MeCp*), which can fall back, is used up at once. On TiN(100) that holds only if the H that it loses doesn't return. On SiO₂ the precursor is taken up by reacting (O–H* + Y(MeCp)₃ → O–Y(MeCp)₂* + MeCpH), at about 10^4 s⁻¹. Its calculated uptake is left undecided between the two by r²SCAN+rVV10 and optB88-vdW, but at least tenfold faster on SiO₂ by rev-vdW-DF2. It's over 1 s⁻¹ on both by r²SCAN+rVV10 and optB88-vdW."}}, "run_times": {"about": "Measured hours of all the calculations that this pair draws on, most of which other records share. A card is a GPU.", "programs": ["dft", "dft", "PET-MAD-S 1.6.0", "simple-dftd3 1.7"], "r²SCAN+rVV10": {"core_hours": 2359.94}, "rev-vdW-DF2": {"core_hours": 181.33}, "optB88-vdW": {"core_hours": 233.52}, "HSE06-D3(BJ)": {"core_hours": 10.29, "card_hours": 0.09}, "ωB97M-V": {"core_hours": 42.98, "card_hours": 0.17}, "searches, and other runs": {"core_hours": 792.31, "card_hours": 0.25}}}